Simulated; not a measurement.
{"formula": "La3Al2Sn3", "space_group": "Cmcm", "property": "Bader charges", "method": {"name": "r²SCAN, with Bader's analysis of the density", "program": "our DFT code", "known_error": "In our tests on over 100 crystals, our DFT code's and VASP's mean charges of an element differed by 0.01 e in the median, and by about 0.3 e at most, in perchlorates, where our DFT code's match a calculation with all the electrons."}, "notes": ["Sites are numbered by element in the order of the structure's list, and are given only where an element's atoms differ by 0.05 e or more.", "A Bader charge is not an oxidation state: in a salt it's usually smaller, and in an alloy it also counts how the atoms share the space.", "Our own script averages the atoms' charges, and gives any maximum of the density on a bond between two like atoms of a non-metal or metalloid to those atoms.", "Electrons between the atoms, as in an electride, count as an atom's unless the density has a maximum there.", "The values leave out spin–orbit coupling."], "caution": "The crystal's structure or ground state is in some doubt; see the notes after the results.", "structure": {"cell": {"a": 4.54, "b": 12.108, "c": 16.081}, "sites": [["La", "4c", 0, 0.1497, 0.25], ["La", "8f", 0, 0.4377, 0.1099], ["Al", "8f", 0, 0.2742, 0.6101], ["Sn", "4c", 0, 0.8678, 0.25], ["Sn", "8f", 0, 0.1314, 0.0421]], "relaxed_in": "r²SCAN", "starting_structure": "a calculated one from the Alexandria database"}, "values": {"mean_charges_e": {"La": 1.25, "Al": 0.38, "Sn": -1.51}, "charges_of_unlike_sites_e": {"La1": 1.2, "La2": 1.28, "Sn1": -1.63, "Sn2": -1.45}, "mean_basin_volumes_Å3": {"La": 25.7, "Al": 18.6, "Sn": 35.6}}, "ground_state": {"method": "r²SCAN", "program": "our DFT code", "energy_above_hull_meV_per_atom": 43, "magnetic_order": "ferromagnetic", "kind_of_order_is_decided_in_this_method": false}, "notes_on_the_results": {"notes": ["The remaining notes are on the crystal's structure and ground state.", "The magnetic order is undecided, since a rougher run with opposed spins, which are slight within the atomic spheres, ended near or below parallel spins and wasn't followed up. DFT often gives a metal weak moments that the real one lacks, so this one's may not be real."]}, "run_times": {"this_property": ["Our DFT code, r²SCAN single point with Bader charges (16 atoms, 192 k-points, spin-polarised): 83 s on 16 vCPUs (AMD EPYC)."]}}